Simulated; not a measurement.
{"formula": "MgB4O7", "space_group": "Cmcm", "property": "surface energy and band edges", "of": {"face": "(2 1 0)", "termination": "BO (out of B3O6), with BO at 0.16 Å, B2O5 (out of B3O6) at 0.64 Å and Mg at 1.28 Å beneath it as cut"}, "method": {"name": "r²SCAN on a slab, with HSE06 for the band edges that are marked so", "program": "dft", "known_error": "In our tests on ten faces, ionisation energies were on average 0.4 eV off in HSE06 and 0.8 in r²SCAN, and up to 1.1 and 1.7 too low (MgO), and seven faces' affinities 0.3 and 0.4 eV off on average, and up to 0.9 and 1.2; the surface energy is untested."}, "notes": ["The cut parts groups that share a corner in the crystal, and leaves the bridging O on only one of them. Such a face may bond again in a way that wasn't found, and lie much lower.", "The band edges are the crystal's own, and leave out the face's states in the gap.", "The cut isn't flat, but goes round some atoms.", "The cut breaks 6.9 B–O (1.47 to 1.57 Å) and 6.9 Mg–O (2.03 to 2.04 Å) bonds per nm², for the two new faces together.", "The slab is bare and stoichiometric. A learned potential (PET-OMat) chose its cut and starting positions, from which r²SCAN relaxed it, with its middle held. A reconstruction may have been missed.", "The remaining notes are on the crystal's structure and ground state.", "The gap in r²SCAN is typically 20 to 30% too narrow, by our tests."], "caution": "Some of these results are doubtful; see the notes after them.", "structure": {"cell": {"a": 10.817, "b": 6.512, "c": 5.138}, "sites": [["Mg", "4c", 0, 0.2305, 0.25], ["B", "8e", 0.2968, 0, 0], ["B", "8g", 0.1174, 0.8045, 0.25], ["O", "4c", 0, 0.9181, 0.25], ["O", "8g", 0.219, 0.9761, 0.25], ["O", "16h", 0.1282, 0.3181, 0.5202]], "relaxed_in": "r²SCAN", "starting_structure": "a calculated one from the Alexandria database", "slab": {"atoms": 192, "thickness_A": 16.6, "surface_cell": {"a": 5.14, "b": 16.93, "gamma": 90.0}}}, "values": {"surface_energy_J_per_m2": 0.92, "ionisation_energy_eV": 7.13, "electron_affinity_eV": -0.54, "ionisation_energy_hse06_eV": 8.03, "electron_affinity_hse06_eV": -0.91, "gap_at_face_eV": 5.53, "filled_surface_states_above_valence_top_eV": 0.3, "empty_surface_states_below_conduction_bottom_eV": 1.83, "tensile_surface_stress_averaged_over_directions_N_per_m": 0.0, "outer_atoms_move_out_from_slab_middle_A": {"B": -0.27, "O": 0.02}}, "ground_state": {"method": "r²SCAN", "program": "dft", "energy_above_hull_meV_per_atom": 21, "magnetic_order": "none"}, "notes_on_the_results": {"notes": ["The lowest of the face's empty states lies only 1.30 eV under the vacuum level, and so may reach well outside the face.", "The face's states suggest that broken B–O bonds are left dangling, and a face that rebonds can have a far lower energy and other band edges.", "The gap is wider than any in our tests, so the band edges may be off by more than in those.", "The surface stress isn't converged with thickness: a thinner slab gives 0.3 N/m.", "Another cut of this face gives 0.84 J/m².", "The remaining notes are on the crystal's structure and ground state.", "The crystal lies 21 meV per atom above another structure of this formula, one from the Materials Project in space group Pbca."]}, "run_times": {"this_property": ["The learned potential PET-OMat, first guess at the structure, which DFT may not use (24 atoms): 13 s on 4 vCPUs (AMD EPYC).", "The learned potential PET-OMat, screening and relaxations of candidate slabs, 4 runs: from 3.3 min (at most 128 atoms, 1 face) to 13 min (at most 128 atoms, 13 faces) on 16 vCPUs (AMD EPYC), summing to 27 min.", "r²SCAN relaxation in a fixed cell, 8 runs (cell with vacuum): from 10 s (48 atoms, 12 k-points, 7 steps) to 1.7 min (192 atoms, 4 k-points, 8 steps) on 16 vCPUs, summing to 4.8 min.", "r²SCAN single point, 9 runs (cell with vacuum): from 8 s (48 atoms, 16 k-points) to 60 s (120 atoms, 8 k-points) on 16 vCPUs, summing to 4.8 min.", "r²SCAN single point, 6 runs: from 13 s (24 atoms, 80 k-points) to 38 s (48 atoms, 16 k-points, cell with vacuum) on 4 vCPUs (Intel Xeon), summing to 2.1 min.", "r²SCAN single point with band energies, 4 runs (cell with vacuum): from 44 s (72 atoms, 16 k-points, bands at 22 k-points) to 2.3 min (192 atoms, 8 k-points, bands at 18 k-points) on 16 vCPUs, summing to 5.4 min.", "r²SCAN single point with band energies, 2 runs (24 atoms, bands at 1 k-point): 7 s (36 k-points) and 8 s (48 k-points) on 4 vCPUs (Intel Xeon).", "HSE06 single point with band energies (24 atoms, 36 k-points, bands at 2 k-points): 13 s on 16 vCPUs (Intel Xeon).", "HSE06 single point, 4 runs (cell with vacuum): from 24 s (48 atoms, 6 k-points) to 3.8 min (120 atoms, 3 k-points) on 16 vCPUs (Intel Xeon), summing to 7.9 min.", "Together these used 13 vCPU-hours.", "These runs were for 4 cuts of its faces together."]}}